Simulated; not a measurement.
{"fragment": "CH3CHCH2", "formula": "C3H6", "face": "NiAl(110)", "about": "Part of a network of reactions for the thermal atomic layer deposition of NiAl on itself. The slab was cut from the crystal at rev-vdW-DF2's lattice (a = 2.881 Å), and is 6.2 Å thick, with its lowest 50% of atoms held and Al and Ni outermost. In rev-vdW-DF2 it had the lowest surface energy of 8 endings of 5 low-index faces that aren't polar, each in its smallest cell, at chemical potentials midway between those of the film's equilibria with its two neighbouring solids. In rev-vdW-DF2's tests of this slab with Cl, CO and an adatom, a finer k-mesh than the energies' moved an energy of adsorption by up to 0.02 eV (1.2%), a wider cell (where the site was the same) by 0.01 eV (1.1%), and more held layers by 0.04 eV (2.9%), where the percentages are of those energies' mean size.", "method": "Plane-wave PAW DFT. rev-vdW-DF2 made the structures and vibrations, from starts that learned potentials proposed, and r²SCAN+rVV10, optB88-vdW and RPBE are single points on those structures. optB88-vdW is close kin to rev-vdW-DF2, so their agreement shows little, and RPBE has no dispersion, so it binds large fragments too weakly. A star marks what is adsorbed. Each fragment is alone in its cell on a clean face, where a film that grows is crowded and rough. Energies are electronic, with no zero-point energy unless they say so. The slab is Al32Ni32, with its lowest 32 atoms held, in a cell of 0.94 nm² by 25 Å, with a dipole correction. Its k-mesh is 2×2 shifted for structures and 3×3 for energies, which are extrapolated from a Gaussian smearing of 0.2 eV. Each energy had a search for lower electronic states. rev-vdW-DF2's also tested for a magnet, and the other methods have spin only where it found one. Free molecules and solids were relaxed in rev-vdW-DF2 too, in cells and meshes of their own, and each method has one cutoff for them and the slab. Atoms count as bonded within 1.22 times the sum of their covalent radii plus 0.1 Å, and hollows of different stacking aren't told apart. Wavenumbers are with the slab held still, so by the reduced mass the stretch of a bond to one of its atoms is too low, by up to about half where that atom is much the lighter.", "search": "The learned potential PET-MAD relaxed 48 starts, which were made by docking it at random sites. It then tried 32 changes to the lowest. Another learned potential relaxed 96 more starts. DFT relaxed 5 of the proposed structures.", "known_errors": ["Against 9 binding energies of H, O and small molecules on Ru, Rh and Ir, derived from measurements, the mean absolute error was 0.33 eV (29% of the mean size) in rev-vdW-DF2, 0.49 (43%) in r²SCAN+rVV10, 0.33 (29%) in optB88-vdW and 0.29 (25%) in RPBE. In rev-vdW-DF2, all of them were too strong. RPBE's error is mostly that of NH₃ and two alkanes, which it binds too weakly or not at all. In rev-vdW-DF2, 7 differences between them of over 0.2 eV (0.61 on average) were 25% off, and 100% had the right sign. So rev-vdW-DF2 missed our pass mark (0.2 eV and 25%, with differences under 50% off and 85% right in sign). Trends between faces are barely tested. No measured case had a halogen, a precursor or a large ligand, or was on Mo or a compound.", "A random 75 early fragments were searched again, about three times as hard and from another seed. In rev-vdW-DF2 that found a state over 0.1 eV lower (3% of a mean formation energy) in 6 of them, by at most 0.8 eV. The larger ones among them had had about 50 to 65 starts on PET-MAD, where later ones have 112."], "adsorption_energy_eV": {"reaction": "CH3CHCH2(g) → CH3CHCH2*", "rev-vdW-DF2": -0.42, "r²SCAN+rVV10": -0.55, "optB88-vdW": -0.38, "RPBE": 0.35, "range": "0.90 eV, 212% of their mean size (0.17 eV without RPBE)", "signs": "differ, but only by RPBE's"}, "formation_energy_eV": {"reaction": "3 CH4(g) → CH3CHCH2* + 3 H2(g)", "rev-vdW-DF2": 2.42, "r²SCAN+rVV10": 2.61, "optB88-vdW": 2.42, "RPBE": 3.38, "range": "0.96 eV, 35% of their mean size (0.19 eV without RPBE)", "signs": "agree"}, "desorption": {"about": "Whole, by detailed balance with an ideal gas, assuming that every collision sticks with no barrier, on 15 sites a nm². It may react sooner. The adsorbate's atoms vibrate harmonically on a rigid slab, with imaginary modes and those under 50 cm⁻¹ raised to that, which understates the entropy of what is loosely bound.", "°C": [200, 300, 400], "rev-vdW-DF2_zero_point_change_on_adsorbing_eV": 0.03, "free_energy_of_adsorption_at_10_Pa_eV": {"r²SCAN+rVV10": [0.71, 0.96, 1.21]}, "log10_rate_constant_per_s": {"r²SCAN+rVV10": [11.7, 12.5, 13.1]}, "unbound_at_this_structure_or_too_weakly_bound_for_a_rate_in": ["rev-vdW-DF2", "optB88-vdW", "RPBE"]}, "in_rev-vdW-DF2": {"bonded": "C to 1 Ni (×2)", "bonds_to_the_slab_Å": {"C1–Ni(s)": [2.11], "C4–Ni(s)": [2.15]}, "own_bonds_Å": {"C1–H2": 1.09, "C1–H3": 1.1, "C1–C4": 1.41, "C4–H5": 1.09, "C4–C6": 1.51, "C6–H7": 1.1, "C6–H8": 1.1, "C6–H9": 1.1}, "bader_charge_e": -0.21, "bader_charges_e": {"C1": -0.2, "H2": 0.02, "H3": 0.03, "C4": -0.12, "H5": 0.03, "C6": 0.02, "H7": -0.01, "H8": 0.01, "H9": 0.01}, "work_function_eV": {"clean": 4.89, "with_it": 4.23}, "d_band_centre_of_the_bonded_atoms_when_clean_eV": -1.53, "largest_move_of_a_slab_atom_Å": 0.37, "wavenumbers_cm-1": "27 74 90 181 243 265 386 417 731 856 875 920 938 1008 1143 1210 1347 1360 1421 1424 1461 2901 2958 2983 2988 3021 3067", "poses_and_their_eV_above_it_on_the_structures_mesh": [["C to 1 Ni (×2)", 0.0], ["no bond to the slab", 0.03]], "structure_Å": "C1 0.00 0.00 2.13; H2 -1.08 0.09 2.31; H3 0.58 0.88 2.44; C4 0.62 -1.26 2.25; H5 -0.05 -2.12 2.38; C6 1.96 -1.40 2.91; H7 2.62 -0.54 2.70; H8 1.82 -1.44 4.01; H9 2.50 -2.32 2.62; Ni(s) 0.44 -0.70 0.19"}, "run_times": ["a search for a fragment's poses with the learned potential PET-MAD (73 atoms): 137 s on 16 vCPUs (AMD EPYC).", "relaxations with a learned potential, and not DFT (73 atoms): 17 s on one shared H100.", "rev-vdW-DF2 relaxation of a slab, 6 runs (64 to 73 atoms): 23 to 154 s each on 16 vCPUs (AMD EPYC).", "rev-vdW-DF2 single point on a slab, with a search for lower electronic states, 3 runs (64 to 73 atoms): 12 to 166 s each on 16 vCPUs (AMD EPYC).", "r²SCAN+rVV10 single point on a slab, with a search for lower electronic states, 2 runs (64 to 73 atoms): 68 to 76 s each on 16 vCPUs (AMD EPYC).", "optB88-vdW single point on a slab, with a search for lower electronic states, 2 runs (64 to 73 atoms): 25 to 30 s each on 16 vCPUs (AMD EPYC).", "RPBE single point on a slab, with a search for lower electronic states, 2 runs (64 to 73 atoms): 17 to 22 s each on 16 vCPUs (AMD EPYC).", "rev-vdW-DF2 force constants of an adsorbate by finite differences in the DFT code, 2 runs (73 atoms): 190 to 243 s each on 16 vCPUs (AMD EPYC)."]}